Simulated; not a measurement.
{"formula": "Cs2ZnV3F12", "space_group": "R-3m", "property": "Bader charges", "method": {"name": "r²SCAN+U (U = 1 eV on V), with Bader's analysis of the density", "program": "our DFT code", "known_error": "In our tests on over 100 crystals, our DFT code's and VASP's mean charges of an element differed by 0.01 e in the median, and by about 0.3 e at most, in perchlorates, where our DFT code's match a calculation with all the electrons."}, "notes": ["A Bader charge is not an oxidation state: in a salt it's usually smaller, and in an alloy it also counts how the atoms share the space.", "Our own script averages the atoms' charges, and gives any maximum of the density on a bond between two like atoms of a non-metal or metalloid to those atoms.", "Electrons between the atoms, as in an electride, count as an atom's unless the density has a maximum there.", "The remaining notes are on the crystal's structure and ground state.", "r²SCAN+U can choose the wrong magnetic order, or give one to a crystal that really has none."], "caution": "The crystal's structure or ground state is in some doubt; see the notes after the results.", "structure": {"cell": {"a": 7.417, "c": 18.008}, "sites": [["Cs", "6c", 0, 0, 0.3744], ["Zn", "3a", 0, 0, 0], ["V", "9d", 0.5, 0, 0.5], ["F", "18h", 0.1305, 0.8695, 0.1863], ["F", "18h", 0.1326, 0.8674, 0.9392]], "relaxed_in": "r²SCAN+U (U = 1 eV on V)", "starting_structure": "a calculated one from the Alexandria database"}, "values": {"mean_charges_e": {"Cs": 0.95, "Zn": 1.54, "V": 1.98, "F": -0.78}, "mean_basin_volumes_Å3": {"Cs": 38.3, "Zn": 8.5, "V": 8.4, "F": 14.7}}, "ground_state": {"method": "r²SCAN+U", "program": "our DFT code", "energy_above_hull_meV_per_atom": 4, "magnetic_order": "ferromagnetic", "kind_of_order_is_decided_in_this_method": false}, "notes_on_the_results": {"notes": ["The remaining notes are on the crystal's structure and ground state.", "The magnetic order is undecided, since the lowest states are too close to rank with confidence.", "The ground state's Fermi level lies about 0.2 eV above a gap of about 0.5 eV, with 1 electron between them for every 18 atoms, and about 0.2 eV below a gap of about 2.2 eV, with 2 holes between them for every 18 atoms.", "The crystal comes out as a metal with its U, which suits insulators: a U favours moments, and an order of charges or orbitals that would open a gap can be missed."]}, "run_times": {"this_property": ["Our DFT code, r²SCAN+U single point with Bader charges (18 atoms, 400 k-points, spin-polarised): 26 s on 16 vCPUs (AMD EPYC)."]}}